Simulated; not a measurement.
{"formula": "Bi14Mo5O36", "space_group": "C2", "property": "electronic permittivity and Born charges", "method": {"name": "HSE06 perturbation theory, with the ions held, on the structure from r²SCAN", "program": "dft", "known_error": "In our tests of HSE06 on 19 crystals without moments, the electronic permittivity was typically 2% from the measured one, and at worst 35% too low."}, "notes": ["Those differ slightly, which adds to the error of any difference between the runs, and can by itself fail a check.", "The indices and the reflectance, at normal incidence, hold well below the gap and above the vibrations, and the polarisability is by Clausius and Mossotti's relation. A single permittivity is a mean over directions, and the single index and the reflectance follow from the mean electronic permittivity. The principal indices are listed lowest first, and the birefringence is their spread.", "Tensors have x along a and y in the plane of a and b, and a Born tensor is that of the atom at its site's listed position, with a row for each direction of the field. An element's sites are numbered in the structure's order.", "The structure's stability wasn't tested in HSE06.", "The values leave out spin–orbit coupling."], "caution": "Some of these results are doubtful; see the notes after them.", "structure": {"cell": {"a": 34.482, "b": 5.665, "c": 8.664, "beta": 99.48}, "sites": [["Bi", "4c", 0.0263, 0, 0.327], ["Bi", "4c", 0.0518, 0.5, 0.6067], ["Bi", "4c", 0.1049, 0.4772, 0.2676], ["Bi", "4c", 0.1301, 0.9735, 0.557], ["Bi", "4c", 0.1805, 0.0077, 0.2252], ["Bi", "4c", 0.2101, 0.5616, 0.5322], ["Bi", "4c", 0.2414, 0.0032, 0.8111], ["Mo", "2a", 0, 0.4906, 0], ["Mo", "4c", 0.0813, 0.9862, 0.94], ["Mo", "4c", 0.1611, 0.5157, 0.9007], ["O", "2b", 0, 0.2136, 0.5], ["O", "2b", 0, 0.7106, 0.5], ["O", "4c", 0.0137, 0.3199, 0.8451], ["O", "4c", 0.0393, 0.6707, 0.0896], ["O", "4c", 0.0451, 0.8552, 0.7942], ["O", "4c", 0.0683, 0.1389, 0.1049], ["O", "4c", 0.0733, 0.2666, 0.4287], ["O", "4c", 0.0764, 0.7555, 0.4466], ["O", "4c", 0.1052, 0.1895, 0.8351], ["O", "4c", 0.1181, 0.7768, 0.0165], ["O", "4c", 0.1282, 0.6139, 0.7291], ["O", "4c", 0.1497, 0.2128, 0.3777], ["O", "4c", 0.1525, 0.7272, 0.3924], ["O", "4c", 0.1559, 0.3711, 0.0839], ["O", "4c", 0.1918, 0.3157, 0.819], ["O", "4c", 0.195, 0.7467, 0.9577], ["O", "4c", 0.198, 0.9095, 0.6251], ["O", "4c", 0.2317, 0.7313, 0.3422], ["O", "4c", 0.2329, 0.2142, 0.3064]], "relaxed_in": "r²SCAN", "starting_structure": "a calculated one from the Materials Project"}, "values": {"electronic_permittivity": 5.05, "refractive_index": 2.25, "principal_refractive_indices": [2.243, 2.245, 2.256], "birefringence": 0.013, "reflectance_below_the_gap": 0.148, "electronic_polarisability_Å3_per_formula_unit": 115, "electronic_permittivity_tensor": [[5.07, 0, 0.03], [0, 5.04, 0], [0.03, 0, 5.05]], "born_charges_e": [{"site": "Bi1", "mean": 4.97, "tensor": [[5.19, 0.22, 0.06], [-0.51, 5.0, 0.01], [0.15, -0.21, 4.72]]}, {"site": "Bi2", "mean": 4.72, "tensor": [[4.86, 0.3, -0.21], [-0.35, 4.72, 0.31], [-0.22, 0.39, 4.58]]}, {"site": "Bi3", "mean": 4.94, "tensor": [[5.11, -0.06, 0.01], [0.61, 5.1, 0.13], [-0.08, 0.39, 4.62]]}, {"site": "Bi4", "mean": 4.61, "tensor": [[5.25, -0.21, 0.12], [0.19, 4.15, -0.82], [-0.14, -0.81, 4.42]]}, {"site": "Bi5", "mean": 4.56, "tensor": [[4.62, 0.21, 0.24], [0, 5.16, -0.23], [0.46, -0.44, 3.91]]}, {"site": "Bi6", "mean": 4.04, "tensor": [[4.14, -0.15, 0.4], [-0.18, 3.82, 0.17], [0.39, 0.01, 4.15]]}, {"site": "Bi7", "mean": 4.27, "tensor": [[4.66, 0.11, -0.67], [0.34, 4.55, -0.1], [-0.42, 0.4, 3.61]]}, {"site": "Mo1", "mean": 5.04, "tensor": [[4.94, 0, 0.29], [0, 4.79, 0], [0.14, 0, 5.39]]}, {"site": "Mo2", "mean": 5.24, "tensor": [[5.0, -0.03, 0.19], [0.03, 5.18, 0.02], [0.06, -0.07, 5.56]]}, {"site": "Mo3", "mean": 6.05, "tensor": [[5.32, -0.34, -0.18], [-0.36, 6.1, -0.2], [-0.1, -0.19, 6.72]]}, {"site": "O1", "mean": -2.94, "tensor": [[-3.06, 0, 0.71], [0, -3.1, 0], [0.8, 0, -2.66]]}, {"site": "O2", "mean": -2.93, "tensor": [[-3.54, 0, -0.41], [0, -3.07, 0], [-0.24, 0, -2.18]]}, {"site": "O3", "mean": -2.28, "tensor": [[-1.6, 0.24, 0.73], [0.25, -2.14, -1.28], [0.86, -1.49, -3.1]]}, {"site": "O4", "mean": -2.17, "tensor": [[-2.65, -1.0, -0.99], [-0.94, -2.1, -0.71], [-1.05, -0.82, -1.77]]}, {"site": "O5", "mean": -2.41, "tensor": [[-2.49, -0.47, -1.4], [-0.42, -1.91, -1.08], [-1.46, -1.26, -2.85]]}, {"site": "O6", "mean": -2.43, "tensor": [[-1.66, 0.16, 0.89], [0.24, -2.19, -1.45], [1.03, -1.48, -3.43]]}, {"site": "O7", "mean": -2.94, "tensor": [[-3.05, -0.51, 0.53], [-0.21, -3.15, -0.44], [0.64, -0.27, -2.62]]}, {"site": "O8", "mean": -2.94, "tensor": [[-3.44, -0.35, -0.16], [0.2, -3.05, 0.34], [-0.18, 0.27, -2.34]]}, {"site": "O9", "mean": -2.0, "tensor": [[-1.84, -0.94, 0.77], [-0.98, -2.27, 0.82], [0.92, 0.99, -1.88]]}, {"site": "O10", "mean": -2.29, "tensor": [[-2.65, 1.33, -0.62], [1.29, -2.6, 0.59], [-0.72, 0.76, -1.63]]}, {"site": "O11", "mean": -2.59, "tensor": [[-2.23, 0.26, -1.27], [0.5, -1.9, 1.36], [-1.47, 1.35, -3.65]]}, {"site": "O12", "mean": -2.73, "tensor": [[-2.59, 0.84, 0.55], [0.36, -3.05, 0.73], [0.67, 0.51, -2.54]]}, {"site": "O13", "mean": -2.84, "tensor": [[-3.14, -0.06, -0.33], [-0.71, -2.84, -0.28], [-0.33, -0.28, -2.56]]}, {"site": "O14", "mean": -2.77, "tensor": [[-1.69, 0.01, 0.86], [-0.1, -2.48, 1.67], [0.95, 1.95, -4.15]]}, {"site": "O15", "mean": -2.46, "tensor": [[-2.72, 1.64, 0.86], [1.87, -2.91, -0.7], [1.35, -1.11, -1.74]]}, {"site": "O16", "mean": -2.25, "tensor": [[-2.4, -1.15, -0.15], [-1.48, -2.73, -0.56], [-0.33, -0.61, -1.64]]}, {"site": "O17", "mean": -2.56, "tensor": [[-3.18, 0.39, -0.92], [0.05, -2.28, -0.73], [-0.96, -0.79, -2.2]]}, {"site": "O18", "mean": -2.63, "tensor": [[-2.62, 0.38, 0.89], [0.79, -2.7, -0.34], [0.4, 0.45, -2.59]]}, {"site": "O19", "mean": -2.68, "tensor": [[-3.38, -1.08, -0.52], [-0.95, -2.79, 0.23], [-0.73, 0.2, -1.88]]}]}, "ground_state": {"method": "r²SCAN", "program": "dft", "energy_above_hull_meV_per_atom": 1, "magnetic_order": "none"}, "notes_on_the_results": {"notes": ["The field's k-mesh was a little too coarse. So HSE06's response is corrected by two thirds of the change that r²SCAN shows from that mesh to a converged one, since HSE06's electronic permittivity changed by about that share in our tests. Uncorrected, the mean electronic permittivity is 5.04.", "The remaining notes are on the crystal's structure and ground state.", "Without spin–orbit coupling, a wide gap in r²SCAN of an oxide of Bi is typically within about 10% of the measured edge of absorption."]}, "run_times": {"this_property": ["HSE06 single point (55 atoms, 10 k-points): 2.0 min on 16 vCPUs (AMD EPYC).", "HSE06 DFPT permittivity and Born charges with their ground state (55 atoms, 10 k-points): 69 min on 32 vCPUs (AMD EPYC).", "r²SCAN DFPT permittivity and Born charges with their ground state (55 atoms, 10 k-points): 13 min on 16 vCPUs (AMD EPYC).", "r²SCAN DFPT permittivity and Born charges with their ground state (55 atoms, 25 k-points, further k-points of its own for the field's response): 1.9 min on 16 vCPUs (AMD EPYC).", "Together these used 41 vCPU-hours."]}}